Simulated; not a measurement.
{"formula": "BaCaAl4O8", "space_group": "Imm2", "property": "lattice thermal conductivity", "of": {"temperature_K": 600}, "method": {"name": "the phonons' Boltzmann equation with three-phonon, four-phonon and isotope scattering, and wave-like tunnelling between branches, on forces from r²SCAN", "program": "The DFT code, phono3py 4.13 and FourPhonon 1.3, with our own scripts for the force constants", "known_error": "In our test of r²SCAN near 300 K on 44 crystals that are bonded in three dimensions, it lay typically 13% above single crystals' measured values and 50% above polycrystals', and one in ten was off by a factor of 2."}, "notes": ["The crystal is taken as perfectly ordered, and any mixing of its elements on one kind of site, as in a solid solution, would usually lower the conductivity, and greatly if their masses differ widely.", "The conductivity is a mean over directions, for the perfect lattice as it is at 0 K, whether or not that survives to this temperature.", "The force constants were fitted to the forces in 100 randomly displaced supercells, with Born charges found by perturbation theory with r²SCAN.", "The strongest bonds set the cubic forces' share, which says little of a loosely held atom.", "The carriers' medians are weighted by the heat that each mode carries, and that of the free path needn't be the product of the other two. These medians follow whichever modes still carry the heat, so more scattering can raise them.", "Branches are counted from the lowest at each wavevector.", "The phonons' mesh has 630 wavevectors, and a listed mode's share of the heat is that of all its equivalent wavevectors together. The modes nearest Γ also stand for the longer waves that the mesh misses, so their shares, and those of the lowest frequencies, depend on the mesh.", "Tunnelling between branches is in the conductivity, and is left out of the shares of the heat and of the medians.", "Wavevectors q are in the reciprocal axes of the conventional cell.", "The remaining notes are on the crystal's structure and ground state.", "The gap in r²SCAN is typically 20 to 30% too narrow, by our tests."], "values": {"conductivity_W_per_m_K": 2.6, "conductivity_by_axis_W_per_m_K": {"a": 2.5, "b": 2.7, "c": 2.5}, "isotopically_pure_conductivity_W_per_m_K": 2.6, "conductivity_in_100_nm_grains_W_per_m_K": 2.3, "conductivity_by_axis_within_one_100_nm_grain_W_per_m_K": {"a": 2.2, "b": 2.4, "c": 2.2}, "frequency_below_which_heat_is_carried_in_100_nm_grains_cm-1": {"50%": 125, "90%": 629}, "percent_of_heat_by_the_lowest_three_branches_in_100_nm_grains": 46, "lattice_thermal_diffusivity_mm2_per_s": 0.91, "isochoric_heat_capacity_MJ_per_m3_K": 2.82, "heat_carriers": {"median_free_path_nm": 4.5, "median_speed_km_per_s": 2.7, "median_lifetime_ps": 2.2, "percent_of_heat_capacity_that_carries_half_the_heat": 1.4}, "frequency_below_which_heat_is_carried_cm-1": {"50%": 79, "90%": 571}, "percent_of_heat_by_frequency_cm-1": {"0 to 100": 54, "100 to 200": 13, "200 to 300": 8, "300 to 400": 9, "400 to 500": 4, "500 to 600": 2, "600 to 700": 3, "700 to 800": 2, "over 800": 3}, "percent_of_heat_by_branch": {"1": 15, "2": 22, "3": 17, "4": 2, "5": 2, "6": 2, "7 to 42": 40}, "modes_that_carry_the_most_heat": [{"branch": 3, "at": "q = (1/7, 0, 0)", "equivalent_wavevectors": 2, "frequency_cm-1": 39, "speed_km_per_s": 6.4, "lifetime_ps": 13, "percent_of_heat": 2.9}, {"branch": 3, "at": "q = (0, 1/5, 0)", "equivalent_wavevectors": 2, "frequency_cm-1": 53, "speed_km_per_s": 6.6, "lifetime_ps": 8.8, "percent_of_heat": 2.9}, {"branch": 2, "at": "q = (1/7, 0, 1/9)", "equivalent_wavevectors": 4, "frequency_cm-1": 37, "speed_km_per_s": 3.6, "lifetime_ps": 17, "percent_of_heat": 2.7}, {"branch": 1, "at": "q = (0, 0, 1/9)", "equivalent_wavevectors": 2, "frequency_cm-1": 28, "speed_km_per_s": 3.7, "lifetime_ps": 26, "percent_of_heat": 2.6}, {"branch": 3, "at": "q = (0, 0, 1/9)", "equivalent_wavevectors": 2, "frequency_cm-1": 50, "speed_km_per_s": 5.8, "lifetime_ps": 9.2, "percent_of_heat": 2.4}, {"branch": 1, "at": "q = (1/7, 1/5, 0)", "equivalent_wavevectors": 4, "frequency_cm-1": 35, "speed_km_per_s": 3.4, "lifetime_ps": 14, "percent_of_heat": 1.9}, {"branch": 2, "at": "q = (0, 1/5, 0)", "equivalent_wavevectors": 2, "frequency_cm-1": 28, "speed_km_per_s": 3.5, "lifetime_ps": 20, "percent_of_heat": 1.9}, {"branch": 3, "at": "q = (1/7, 1/5, 0)", "equivalent_wavevectors": 4, "frequency_cm-1": 60, "speed_km_per_s": 5.8, "lifetime_ps": 4.3, "percent_of_heat": 1.8}], "heat_capacity_weighted_anharmonic_linewidth_percent_of_frequency": 3.4, "cubic_forces_at_classical_thermal_displacements_percent_of_harmonic": 21, "four_phonon_percent_of_heat_carrying_phonons_scattering": 15, "tunnelling_percent_of_conductivity": 26}, "structure": {"cell": {"a": 8.147, "b": 9.03, "c": 5}, "sites": [["Ba", "2a", 0, 0, 0], ["Ca", "2b", 0, 0.5, 0.4321], ["Al", "8e", 0.2047, 0.333, 0.9572], ["O", "4c", 0.2046, 0, 0.5592], ["O", "4d", 0, 0.3304, 0.0639], ["O", "8e", 0.2077, 0.3253, 0.6048]], "relaxed_in": "r²SCAN", "starting_structure": "a calculated one, made by putting other elements into a structure from the Materials Project or the Crystallography Open Database and relaxing it with the learned potential PET-OMat"}, "ground_state": {"method": "r²SCAN", "program": "dft", "energy_above_hull_meV_per_atom": 0, "magnetic_order": "none"}, "notes_on_the_results": {"notes": ["The conductivity would be 15% higher without four-phonon scattering, and unchanged in the relaxation-time approximation.", "Our own correction for the longest sound waves, which phono3py's mesh samples poorly, gives 10% of the conductivity.", "The grains' walls are taken to scatter every phonon. The conductivity in grains includes 0.67 W/(m K) of tunnelling, which was calculated again with the walls' scattering added to the modes' widths. The values by axis within one grain include tunnelling.", "Tunnelling isn't calculated again for the mean values without four-phonon scattering and with one isotope of each element, but is held at 0.67 W/(m K).", "By the fitted force constants, the lowest optical mode at Γ is 85 cm⁻¹, moving the atoms mostly along c, with 66% of its kinetic energy on Ba, 16% on O and 12% on Al; and the lowest mode of the waves that double the cell, at q = (1/2, 1/2, 0), is 65 cm⁻¹, moving the atoms mostly along c, with 97% of its kinetic energy on Ba. A mode can be low because its atoms are heavy, so these shares needn't show which atom is held most loosely.", "A separate calculation of its harmonic spectrum, by frozen waves, found no imaginary mode at its own wavevectors."]}, "run_times": {"this_property": ["Drawing of randomly displaced supercells: 2 s on 4 vCPUs (AMD EPYC).", "r²SCAN single point, 50 runs: from 10 s (42 atoms, 4 k-points) to 19 s (42 atoms, 12 k-points) on 4 vCPUs (AMD EPYC), summing to 11 min.", "r²SCAN single point, 54 runs: from 5 s (70 atoms, 4 k-points) to 14 s (70 atoms, 12 k-points) on 16 vCPUs, summing to 7.6 min.", "r²SCAN DFPT permittivity and Born charges with their ground state (14 atoms, 45 k-points, further k-points of its own for the field's response): 10 s on 16 vCPUs (AMD EPYC).", "phono3py and FourPhonon, phonon Boltzmann transport with three-phonon scattering and randomly sampled four-phonon processes, after a fit of force constants to given forces (14 atoms, 630 three-phonon q-points): 5.3 min on 16 vCPUs (AMD EPYC).", "Together these used 4.3 vCPU-hours."]}}